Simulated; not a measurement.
{"formula": "La2O2S", "space_group": "P-3m1", "property": "the gap and the moments in a hybrid functional", "method": {"name": "a hybrid functional, starting from the crystal as relaxed in r²SCAN", "program": "dft", "settings": {"hybrid": "B3LYP"}, "run_in": "B3LYP", "as_run": ["The DFT code calculated the crystal as relaxed in r²SCAN, with no atom moved, in B3LYP, which has 20% exact exchange at every range, with parameters fitted to molecules."], "in_general": "Bands and any moments are made self-consistent in the hybrid from the ground state's magnetic order, with atoms held and without spin–orbit coupling. The less a crystal screens, the more exact exchange it needs. In our tests against 125 nonmagnetic solids' measured gaps, HSE06 was mostly nearer where PBE0 gave under 5 eV, which averaged 0.5 too wide. PBE0 was nearer above. Beyond 6.5 eV both fell short. The DFT code gives the levels and the moments, and our own scripts find the band edges among them."}, "notes": ["The DFT code calculated the crystal as relaxed in r²SCAN, with no atom moved, in B3LYP, which has 20% exact exchange at every range, with parameters fitted to molecules."], "structure": {"cell": {"a": 4.059, "c": 6.963}, "sites": [["La", "2d", "1/3", "2/3", 0.2807], ["O", "2d", "1/3", "2/3", 0.6277], ["S", "1a", 0, 0, 0]], "relaxed_in": "r²SCAN", "starting_structure": "a measured one from the Crystallography Open Database"}, "values": {"band_gap_by_B3LYP_in_eV": 4.53}, "notes_on_the_results": {"notes": ["Band gap (B3LYP): 4.53 eV, indirect, from A to K. The least direct gap is 4.84 eV, at Γ. r²SCAN's own gap is 3.38 eV, and its least direct gap is 3.57 eV."]}, "run_times": {"this_calculation": ["B3LYP single point with band energies (5 atoms, 75 k-points, bands at 5 k-points): 7 s on 16 vCPUs (AMD EPYC)."]}}